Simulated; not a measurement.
{"formula": "Sc2VO4(AsO4)", "space_group": "I-4m2", "property": "Bader charges", "method": {"name": "r²SCAN, with Bader's analysis of the density", "program": "our DFT code", "known_error": "In our tests on over 100 crystals, our DFT code's and VASP's mean charges of an element differed by 0.01 e in the median, and by about 0.3 e at most, in perchlorates, where our DFT code's match a calculation with all the electrons."}, "notes": ["Sites are numbered by element in the order of the structure's list, and are given only where an element's atoms differ by 0.05 e or more.", "A Bader charge is not an oxidation state: in a salt it's usually smaller, and in an alloy it also counts how the atoms share the space.", "Our own script averages the atoms' charges, and gives any maximum of the density on a bond between two like atoms of a non-metal or metalloid to those atoms.", "The remaining notes are on the crystal's structure and ground state.", "In our tests on thirteen oxides of pentavalent V, the gap in r²SCAN was from 13% narrower than the measured one to 30% wider, and more often wider."], "structure": {"cell": {"a": 6.753, "c": 6.119}, "sites": [["Sc", "2a", 0, 0, 0], ["Sc", "2c", 0, 0.5, 0.25], ["V", "2b", 0, 0, 0.5], ["As", "2d", 0, 0.5, 0.75], ["O", "8i", 0.1915, 0, 0.6806], ["O", "8i", 0.3123, 0, 0.0687]], "relaxed_in": "r²SCAN", "starting_structure": "a calculated one, made by putting other elements into a structure from the Materials Project or the Crystallography Open Database and relaxing it with the learned potential PET-OMat"}, "values": {"mean_charges_e": {"Sc": 2.19, "V": 2.27, "As": 2.85, "O": -1.19}, "charges_of_unlike_sites_e": {"O1": -1.11, "O2": -1.26}, "mean_basin_volumes_Å3": {"Sc": 8.3, "V": 7.3, "As": 7.5, "O": 13.5}}, "ground_state": {"method": "r²SCAN", "program": "our DFT code", "energy_above_hull_meV_per_atom": 1, "magnetic_order": "none"}, "run_times": {"this_property": ["Our DFT code, r²SCAN single point with Bader charges (12 atoms, 256 k-points): 13 s on 4 vCPUs (AMD EPYC)."]}}